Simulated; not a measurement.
{"formula": "ScMg2Ru", "space_group": "Immm", "property": "optical response and colour of a metal", "method": {"name": "r²SCAN", "program": "dft", "known_error": "In our tests on 21 metals, its reflectance near 633 nm missed the measured one by 4 percentage points in the median, but by 19 to 28 in copper, TiN and AuAl₂, and in an earlier test by 38 in VN."}, "notes": ["The spectrum is that of independent particles, without local fields or spin–orbit coupling. The free electrons' damping isn't calculated, but taken as 0.1 eV. The transitions between bands are smeared by 0.1 eV, and their lifetimes, which would smooth peaks and dips, are left out.", "A reflectance is a flat surface's at normal incidence, and the colour is that of its mirror reflection in daylight. They and ε are means over polarisations. The film is free-standing and has that mean ε, and the sunlight is AM1.5G. The sphere is far smaller than the wavelength, and a value for a range is a mean over photon energy. The dip is the lowest clear local minimum from 390 to 750 nm, and its place is only rough.", "The lowest plasmon is taken as the first energy at which ε₁ rises through zero with an ε₂ under 2, or under 5 if that zero is sharp. The strongest peak of energy loss can lie far higher. Over 8 eV ε₁ often grazes zero, so the plasmon can be many eV wide, and another zero could have counted. Its energy hasn't been tested against measurement."], "values": {"unscreened_plasma_energy_of_free_electrons_eV": 3.82, "least_unscreened_plasma_energy_over_polarisations_eV": 2.85, "polarisation_of_plasmon_and_onset": "along b", "lowest_plasmon_eV": 12.83, "interband_onset_eV": null, "reflectance_percent": {"450 nm": 57, "550 nm": 55, "633 nm": 56, "650 nm": 56}, "permittivity_at_633_nm": {"ε1": 0.94, "ε2": 21}, "dip_in_reflectance": {"wavelength_nm": 570, "reflectance_percent": 55}, "interband_ε2": {"0.5 eV": 9.9, "0.75 eV": 18, "1 eV": 24, "1.25 eV": 34, "1.5 eV": 35, "2 eV": 20, "3 eV": 20, "5 eV": 5.2}, "colour_CIELAB": {"L*": 79, "a*": 0, "b*": -1, "C*": 1}, "sunlight_absorbed_by_an_opaque_piece_percent": 43, "daylight_through_a_10_nm_film_percent": 22, "width_of_hyperbolic_range_eV": 0.0, "absorption_of_a_small_sphere_in_water_um2_per_um3": {"400 to 700 nm": 12, "700 to 1350 nm": 3.6}, "mean_interband_ε2_from_800_to_2500_nm": 25}, "structure": {"cell": {"a": 3.352, "b": 4.474, "c": 9.795}, "sites": [["Sc", "2a", 0, 0, 0], ["Mg", "4j", 0.5, 0, 0.2796], ["Ru", "2c", 0.5, 0.5, 0]], "relaxed_in": "r²SCAN", "starting_structure": "a calculated one from the Alexandria database"}, "ground_state": {"method": "r²SCAN", "program": "dft", "energy_above_hull_meV_per_atom": 79, "magnetic_order": "none"}, "notes_on_the_results": {"notes": ["The free electrons' plasma energy is 3.82 eV (2.8 along a, 4.4 along b and 4.0 along c). The plasmon is given for light polarised along b, where the crystal conducts best. That polarisation's ε₁ first rises through zero at 0.70 eV, but with an ε₂ of 19 that is too damped to count as a plasmon. The lowest zero that is sharp, or has little loss, is the plasmon at 12.83 eV.", "Up to 8 eV, the mean ε₂ of the transitions between bands has local peaks of 38 at 1.4 eV and 6.0 at 5.3 eV. For light polarised along b, the ε₂ of the transitions between bands is already over 1 at 0.3 eV, the lowest energy that is looked at, so no onset is given. A clear window, in which it stays under 1 just above the plasmon, is looked for only where the plasmon lies under 5 eV.", "At 633 nm, by axis, ε is 11 + 17i along a, 2.5 + 24i along b and −11 + 23i along c. Depending on the polarisation, it reflects 46% along a, 55% along b and 66% along c, a contrast of 21 points by the unrounded values.", "The absorption of a small sphere of it in water has no strong, clear peak between 0.5 and 5 eV, but rises to 91 μm² per μm³ by 5 eV. The sphere's plasmon needs ε₁ near −3.5 and a small ε₂.", "From 1.39 eV to 2.99 eV, ε₁ is negative for one polarisation and positive for another, and that is the widest of several such stretches. But to count as hyperbolic it has to be larger in size than ε₂ in both, and no such range is 0.05 eV wide. Within that stretch it comes nearest at 2.53 eV, where ε is 12 + 20i along a, −1.5 + 24i along b and −8.0 + 14i along c."]}, "run_times": {"this_property": ["r²SCAN single point with independent-particle optics (4 atoms, 960 k-points, 480-point k-mesh for the optics, 57 bands, k·p interpolation between the k-points): 40 s on 4 vCPUs (Intel Xeon)."]}}